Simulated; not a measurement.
{"formula": "CaGeF4", "space_group": "Amm2", "property": "electric field gradients and quadrupole couplings", "method": {"name": "r²SCAN", "program": "dft", "known_error": "In our tests on 74 crystals, 83 quadrupole couplings of various elements lay typically 10% from the measured ones, and within 25% four times in five, though small ones can be far off."}, "notes": ["The gradients are for atoms at rest. Vzz is the tensor's principal value of largest size. A coupling is the size of eQVzz/h, for the isotope's tabulated quadrupole moment Q (Stone, IAEA, INDC(NDS)-0833, 2021).", "The remaining notes are on the crystal's structure and ground state.", "The gap of a halide in r²SCAN is typically 25 to 35% too narrow, by our tests."], "structure": {"cell": {"a": 5.389, "b": 5.519, "c": 5.682}, "sites": [["Ca", "2a", 0, 0, 0], ["Ge", "2b", 0.5, 0, 0.4354], ["F", "8f", 0.2461, 0.2309, 0.2675]], "relaxed_in": "r²SCAN", "starting_structure": "a calculated one from the Alexandria database"}, "values": {"sites": {"Ca": {"Vzz_1e21_V_per_m2": 0.56, "asymmetry": 0.76, "Vzz_axis": "along a", "isotope": "43Ca", "quadrupole_coupling_size_MHz": 0.549, "highest_NQR_line_MHz": 0.11}, "Ge": {"Vzz_1e21_V_per_m2": -2.12, "asymmetry": 0.5, "isotope": "73Ge", "quadrupole_coupling_size_MHz": 10.0, "highest_NQR_line_MHz": 1.64}, "F": {"Vzz_1e21_V_per_m2": 5.39, "asymmetry": 0.7}}}, "ground_state": {"method": "r²SCAN", "program": "dft", "energy_above_hull_meV_per_atom": 149, "magnetic_order": "none"}, "run_times": {"this_property": ["r²SCAN single point with electric field gradients (6 atoms, 500 k-points): 9 s on 4 vCPUs (AMD EPYC)."]}}